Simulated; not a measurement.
{"formula": "MgO", "space_group": "Fm-3m", "property": "quasiparticle band gap", "method": {"name": "G₀W₀ from r²SCAN, without phonons or spin–orbit coupling", "program": "dft", "known_error": "In our tests on 11 crystals to which it gave over 7 eV, G₀W₀ from r²SCAN missed the measured band gap by 0.45 eV on average and by up to 0.9, and was too wide in all five oxides and too narrow in three of four fluorides."}, "notes": ["Excitons absorb light below this gap: by some tens of meV in a covalent semiconductor, by up to several tenths of an eV in an oxide, and by 1 to 4 eV where molecular ions or separate groups, such as NO₂⁻ or VO₄³⁻, hold them.", "The DFT code gives the quasiparticle levels, and our own scripts extrapolate them in plane waves and k-points and interpolate them onto a denser mesh of k-points."], "caution": "The crystal's structure or ground state is in some doubt; see the notes after the results.", "values": {"band_gap_eV": 8.12, "gap_type": "direct", "valence_top_at": "Γ", "conduction_bottom_at": "Γ", "least_direct_gap_eV": 8.12, "numerical_error_eV": 0.06, "quasiparticle_weight_at_valence_top": 0.81, "quasiparticle_weight_at_conduction_bottom": 0.86, "gap_between_the_same_states_in_r²SCAN_eV": 5.68, "gap_between_the_same_states_with_bare_exchange_eV": 15.2}, "measured": ["The measured band gap is 7.83 eV, at a low temperature, taken here to be of the form with space group Fm-3m (quoted by Przeździecka et al., Nanoscale Research Letters, 2021).", "A measured gap includes the effects of vibrations and of spin–orbit coupling, which usually narrow it, and an optical one is lower again by the exciton's binding. Where the gap is indirect, a value that isn't said to be direct or indirect may be the lowest direct gap.", "Measured: band gap 7.77 eV.", "Measured: band gap 7.8 eV.", "Measured: band gap 7.7 eV (approximate).", "Measured: band gap 7.5 eV (rocksalt, direct).", "Measured: band gap 7.8 eV (magnesia)."], "structure": {"cell": {"a": 4.204}, "sites": [["Mg", "4a", 0, 0, 0], ["O", "4b", 0.5, 0.5, 0.5]], "relaxed_in": "r²SCAN", "starting_structure": "a measured one from the Crystallography Open Database"}, "ground_state": {"method": "r²SCAN", "program": "dft", "energy_above_hull_meV_per_atom": 0, "band_gap_eV": 5.68, "magnetic_order": "none"}, "notes_on_the_results": {"notes": ["On 343 k-points, with the screening and the empty bands cut off at 100 eV, G₀W₀'s gap is an unconverged 7.54 eV. Extrapolating the mesh, from 125 and 343 points, changes that by −0.01 eV. Extrapolating the basis, by runs with harder PAW files and cutoffs of up to 600 eV on a coarser mesh, changes it by +0.59 eV. The numerical error is about ±0.06 eV, mostly from the basis.", "The remaining notes are on the crystal's structure and ground state.", "Learned potentials relaxed some other structures of this formula and put them higher, and DFT didn't calculate them, so one may still be lower."]}, "run_times": {"this_property": ["G₀W₀@r²SCAN quasiparticle energies with their ground state, 6 runs (2 atoms): from 3 s (5×5×5 k-mesh, 50 bands, 100 eV screening cutoff) to 25 s (3×3×3 k-mesh, 628 bands, 600 eV screening cutoff) on 4 vCPUs (Intel Xeon), summing to 53 s.", "r²SCAN single point with band energies (2 atoms, 8×8×8 k-mesh, bands at 31 k-points): 1 s on 4 vCPUs (Intel Xeon).", "Together these used 3.6 vCPU-minutes."]}}